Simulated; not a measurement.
{"formula": "IrAs3", "space_group": "Im-3", "property": "point defect", "of": {"defect": "Te on As's site"}, "method": {"name": "HSE06 supercell at one k-point, with the atoms held where r²SCAN left them after a search in PBEsol, and corrected for its size", "program": "VASP 6.6.1, with our DFT code for the band gap and the permittivities, our DFT code for the step to the valence-band top, and pydefect 0.10.1 for the correction", "known_error": "Twenty donors' levels were 0.13 eV from measured ones on average, but the eight deeper than 0.1 eV were 0.3 off and the worst 1.2. Any check of this hybrid's levels against measurement, here or in the notes, used r²SCAN's step from the supercell's highest filled level to the valence-band top. None was repeated with the hybrid's own step, which is used here. That step is calculated in our DFT code, and is taken to be the same in VASP."}, "notes": ["Charges from +1 to −1 were calculated, in a supercell of 64 atoms whose images lie 12.0 Å apart. There, at one mean-value k-point, away from Γ, VASP relaxed twelve defect structures with PBEsol, and then, with r²SCAN, the best at each charge that the defect held. A relaxation stops, often at its first step in the second functional, once it is predicted to gain under 4 meV more in the first or 8 meV in the second, and that gain is counted. One that runs out of steps may have up to 50 meV left. The size correction (after Kumagai and Oba) uses a static permittivity of 18.9, from our DFT code's perturbation theory with r²SCAN. That functional gives this crystal a direct gap of only 0.39 eV, so the permittivity is a rough one, from a coarse k-mesh that avoids the points of high symmetry.", "Only the nearest neighbours are listed, so longer bonds may be left out."], "caution": "The crystal's structure or ground state is in some doubt; see the notes after the results.", "structure": {"cell": {"a": 8.514}, "sites": [["Ir", "8c", 0.25, 0.25, 0.25], ["As", "24g", 0, 0.1451, 0.3479]], "relaxed_in": "r²SCAN", "starting_structure": "a measured one from the Crystallography Open Database"}, "values": {"host_band_gap_eV": 0.75, "stable_charges": [1, -1], "transition_levels": [{"charges": "+1/-1", "above_valence_band_eV": 0.32, "below_conduction_band_eV": 0.43}]}, "ground_state": {"method": "r²SCAN", "program": "our DFT code", "energy_above_hull_meV_per_atom": 0, "magnetic_order": "none"}, "notes_on_the_results": {"notes": ["VASP then ran HSE06 on three of the defect's structures and on the perfect cell, with the atoms held. Those are the states that were stable in r²SCAN or might become so, and the hybrid hasn't tested any other charge. The valence-band top is the perfect cell's highest level, moved by HSE06's own step from its k-point to the true top, and the gap of 0.8 eV is HSE06's by our DFT code. These values leave out spin–orbit coupling, which widens the ground state's gap by 0.03 eV. The step from the perfect cell's highest filled level to the valence-band top is 1.08 eV, by two HSE06 runs in our DFT code on r²SCAN's structures: the perfect supercell at its one k-point, and the crystal's own cell on a k-mesh. Having only one k-point shifts that level, usually downwards through the exact exchange, and counting the step from it cancels that error.", "As the Fermi level rises through the gap, the defect's charge goes from +1 to −1. (+1/−1) lies 0.32 eV above the valence-band top and 0.43 eV below the conduction-band bottom. It takes more than one electron at once (negative U), and there the charge 0 lies 0.12 eV higher.", "Counting from the valence-band top, the study from r²SCAN's energies, in the same gap, has (+1/−1) at 0.25 eV.", "At a charge of +1, it has 2 Ir at 2.54 Å and 2 As at 2.59 to 2.73 Å, where As had 2 Ir at 2.45 Å and 2 As at 2.47 to 2.59 Å. At a charge of −1, it has 1 As at 2.56 Å and 2 Ir at 2.57 Å, where As had 2 Ir at 2.45 Å and 2 As at 2.47 to 2.59 Å (of which 1 As is now 3.56 Å away), and one As atom has moved 1.1 Å away from the defect's site.", "The remaining notes are on the crystal's structure and ground state.", "In r²SCAN, a gap as narrow as this crystal's is often half the real one, or less."]}, "run_times": {"this_property": ["Our DFT code, r²SCAN single point (16 atoms, 3×3×3 k-mesh): 6 s on 4 vCPUs (AMD EPYC).", "Our DFT code, HSE06 single point (16 atoms, 4×4×4 k-mesh): 39 s on 16 vCPUs (AMD EPYC).", "Our DFT code, r²SCAN single point with band energies (16 atoms, 4×4×4 k-mesh, bands at 4 k-points): 13 s on 4 vCPUs (AMD EPYC).", "Our DFT code, r²SCAN DFPT permittivity and Born charges with their ground state (16 atoms, 3×3×3 k-mesh): 4.1 min on 16 vCPUs (AMD EPYC).", "Our DFT code, r²SCAN DFPT Γ-point phonons with their ground state (16 atoms, 3×3×3 k-mesh): 8.6 min on 16 vCPUs (AMD EPYC).", "pydefect, finite-size charge corrections, 13 runs: 2 s each on 4 vCPUs (Intel Xeon), summing to 26 s.", "Our DFT code, HSE06 single point of the perfect supercell for the step to the valence-band top (64 atoms, 1 k-point): 51 s on 16 vCPUs (Intel Xeon).", "Our DFT code, HSE06 single point with band edges for the step to the valence-band top (16 atoms, 64 k-points): 37 s on 16 vCPUs (Intel Xeon).", "Its runs, timed or not, include those on the perfect crystal, and the semilocal search for the defect's structures."]}}